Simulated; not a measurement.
{"formula": "Rb2ZnGeS4", "space_group": "Fddd", "property": "Bader charges", "method": {"name": "r²SCAN+rVV10, with Bader's analysis of the density", "program": "our DFT code", "known_error": "In our tests on over 100 crystals, our DFT code's and VASP's mean charges of an element differed by 0.01 e in the median, and by about 0.3 e at most, in perchlorates, where our DFT code's match a calculation with all the electrons."}, "notes": ["A Bader charge is not an oxidation state: in a salt it's usually smaller, and in an alloy it also counts how the atoms share the space.", "Our own script averages the atoms' charges, and gives any maximum of the density on a bond between two like atoms of a non-metal or metalloid to those atoms.", "The remaining notes are on the crystal's structure and ground state.", "The gap in r²SCAN+rVV10 is typically 20 to 30% too narrow, by our tests."], "values": {"mean_charges_e": {"Rb": 0.84, "Zn": 0.93, "Ge": 1.4, "S": -1.0}, "mean_basin_volumes_Å3": {"Rb": 28.7, "Zn": 13.5, "Ge": 12.5, "S": 34.1}}, "structure": {"origin_choice": 2, "cell": {"a": 5.882, "b": 13.15, "c": 22.743}, "sites": [["Rb", "16g", 0.125, 0.125, 0.444], ["Zn", "8a", 0.125, 0.125, 0.125], ["Ge", "8b", 0.125, 0.125, 0.625], ["S", "32h", 0.107, 0.2812, 0.9297]], "relaxed_in": "r²SCAN+rVV10", "starting_structure": "a calculated one from the Alexandria database"}, "ground_state": {"method": "r²SCAN+rVV10", "program": "our DFT code", "energy_above_hull_meV_per_atom": 13, "magnetic_order": "none"}, "run_times": {"this_property": ["Our DFT code, r²SCAN+rVV10 single point with Bader charges (16 atoms, 120 k-points): 8 s on 16 vCPUs (AMD EPYC)."]}}